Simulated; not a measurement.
{"formula": "AgGa(SeO4)2", "space_group": "C2/m", "property": "infrared spectrum", "method": {"name": "r²SCAN, from the harmonic vibrations at Γ and the Born charges", "program": "dft", "known_error": "In our tests of r²SCAN on 200 measured infrared and Raman lines of 41 crystals, half of the frequencies were within 1.6% and nine in ten within 7%, soft ones worst, but no intensity was compared with a measurement."}, "notes": ["By symmetry, the optical modes are 9Ag + 6Bg, seen in Raman spectra alone; and 7Au + 11Bu, seen in infrared spectra alone.", "Only a few kinds of bond are examined in naming a mode's motion, so it may also stretch others.", "The lines are at their harmonic, transverse frequencies. Stability away from Γ wasn't calculated. Intensities are areas, averaged over directions and for a mole of the formula as it's written. A relative one has the largest as 100, and is null where symmetry forbids the line. Brackets give the direction of the field that is absorbed. Only the main shares of the kinetic energy are given.", "The remaining notes are on the crystal's structure and ground state.", "r²SCAN puts Cu's and Ag's filled d levels too high, so such a compound's gap is typically 0.8 to 1.5 eV too narrow, and can close."], "structure": {"cell": {"a": 8.141, "b": 5.401, "c": 7.264, "beta": 87.43}, "sites": [["Ag", "2a", 0, 0, 0], ["Ga", "2c", 0, 0, 0.5], ["Se", "4i", 0.365, 0, 0.2829], ["O", "4i", 0.2361, 0, 0.4649], ["O", "4i", 0.2873, 0, 0.083], ["O", "8j", 0.0144, 0.2518, 0.699]], "relaxed_in": "r²SCAN", "starting_structure": "a calculated one, made by putting other elements into a structure from the Materials Project or the Crystallography Open Database and relaxing it with the learned potential PET-OMat"}, "values": {"infrared_active_lines": 18, "strongest_line_cm-1": 778, "its_intensity_km_per_mol": 1658, "total_intensity_km_per_mol": 5998, "highest_polar_longitudinal_frequency_cm-1": 966, "lines": [{"frequency_cm-1": 48, "symmetry": "Au (∥ b)", "relative_intensity": 1, "raman_active": false, "kinetic_energy": "Ag 73%"}, {"frequency_cm-1": 71, "symmetry": "Bu (⊥ b)", "relative_intensity": 0, "raman_active": false, "kinetic_energy": "Ag 75%"}, {"frequency_cm-1": 78, "symmetry": "Bg", "relative_intensity": null, "raman_active": true, "kinetic_energy": "O 98%", "motion": "turns SeO₄ groups"}, {"frequency_cm-1": 107, "symmetry": "Bu (⊥ b)", "relative_intensity": 3, "raman_active": false, "kinetic_energy": "Ag 67%, O 17%"}, {"frequency_cm-1": 115, "symmetry": "Au (∥ b)", "relative_intensity": 1, "raman_active": false, "kinetic_energy": "O 86%", "motion": "turns SeO₄ groups"}, {"frequency_cm-1": 120, "symmetry": "Ag", "relative_intensity": null, "raman_active": true, "kinetic_energy": "Se 50%, O 50%", "motion": "shifts SeO₄ groups"}, {"frequency_cm-1": 144, "symmetry": "Bg", "relative_intensity": null, "raman_active": true, "kinetic_energy": "O 51%, Se 49%", "motion": "shifts SeO₄ groups"}, {"frequency_cm-1": 145, "symmetry": "Ag", "relative_intensity": null, "raman_active": true, "kinetic_energy": "Se 53%, O 47%", "motion": "shifts SeO₄ groups"}, {"frequency_cm-1": 177, "symmetry": "Au (∥ b)", "relative_intensity": 16, "raman_active": false, "kinetic_energy": "O 78%, Ga 21%"}, {"frequency_cm-1": 190, "symmetry": "Bu (⊥ b)", "relative_intensity": 2, "raman_active": false, "kinetic_energy": "O 58%, Ga 28%"}, {"frequency_cm-1": 216, "symmetry": "Bu (⊥ b)", "relative_intensity": 15, "raman_active": false, "kinetic_energy": "Ga 69%, O 19%"}, {"frequency_cm-1": 223, "symmetry": "Au (∥ b)", "relative_intensity": 19, "raman_active": false, "kinetic_energy": "O 62%, Ga 37%"}, {"frequency_cm-1": 250, "symmetry": "Bg", "relative_intensity": null, "raman_active": true, "kinetic_energy": "O 96%", "motion": "turns SeO₄ groups"}, {"frequency_cm-1": 289, "symmetry": "Ag", "relative_intensity": null, "raman_active": true, "kinetic_energy": "O 75%, Se 25%"}, {"frequency_cm-1": 317, "symmetry": "Bu (⊥ b)", "relative_intensity": 0, "raman_active": false, "kinetic_energy": "O 58%, Ga 31%"}, {"frequency_cm-1": 332, "symmetry": "Bu (⊥ b)", "relative_intensity": 11, "raman_active": false, "kinetic_energy": "O 72%, Se 16%", "motion": "bends SeO₄ groups"}, {"frequency_cm-1": 343, "symmetry": "Ag", "relative_intensity": null, "raman_active": true, "kinetic_energy": "O 97%", "motion": "bends SeO₄ groups"}, {"frequency_cm-1": 358, "symmetry": "Au (∥ b)", "relative_intensity": 8, "raman_active": false, "kinetic_energy": "O 64%, Se 31%", "motion": "bends SeO₄ groups"}, {"frequency_cm-1": 372, "symmetry": "Bg", "relative_intensity": null, "raman_active": true, "kinetic_energy": "O 79%, Se 21%", "motion": "bends SeO₄ groups"}, {"frequency_cm-1": 399, "symmetry": "Bg", "relative_intensity": null, "raman_active": true, "kinetic_energy": "O 95%", "motion": "bends SeO₄ groups"}, {"frequency_cm-1": 409, "symmetry": "Ag", "relative_intensity": null, "raman_active": true, "kinetic_energy": "O 83%, Se 17%", "motion": "bends SeO₄ groups"}, {"frequency_cm-1": 414, "symmetry": "Bu (⊥ b)", "relative_intensity": 26, "raman_active": false, "kinetic_energy": "O 78%", "motion": "bends SeO₄ groups"}, {"frequency_cm-1": 424, "symmetry": "Au (∥ b)", "relative_intensity": 0, "raman_active": false, "kinetic_energy": "O 88%", "motion": "bends SeO₄ groups"}, {"frequency_cm-1": 498, "symmetry": "Bu (⊥ b)", "relative_intensity": 27, "raman_active": false, "kinetic_energy": "O 73%, Se 18%", "motion": "bends SeO₄ groups"}, {"frequency_cm-1": 510, "symmetry": "Ag", "relative_intensity": null, "raman_active": true, "kinetic_energy": "O 90%", "motion": "bends SeO₄ groups"}, {"frequency_cm-1": 753, "symmetry": "Bg", "relative_intensity": null, "raman_active": true, "kinetic_energy": "O 81%, Se 19%", "motion": "stretches Se–O antisymmetrically"}, {"frequency_cm-1": 778, "symmetry": "Au (∥ b)", "relative_intensity": 100, "raman_active": false, "kinetic_energy": "O 81%, Se 19%", "motion": "stretches Se–O antisymmetrically"}, {"frequency_cm-1": 795, "symmetry": "Ag", "relative_intensity": null, "raman_active": true, "kinetic_energy": "O 83%, Se 17%", "motion": "stretches Se–O antisymmetrically"}, {"frequency_cm-1": 818, "symmetry": "Bu (⊥ b)", "relative_intensity": 51, "raman_active": false, "kinetic_energy": "O 89%", "motion": "stretches Se–O"}, {"frequency_cm-1": 870, "symmetry": "Bu (⊥ b)", "relative_intensity": 45, "raman_active": false, "kinetic_energy": "O 93%", "motion": "stretches Se–O"}, {"frequency_cm-1": 877, "symmetry": "Ag", "relative_intensity": null, "raman_active": true, "kinetic_energy": "O 99%", "motion": "stretches Se–O symmetrically"}, {"frequency_cm-1": 927, "symmetry": "Bu (⊥ b)", "relative_intensity": 35, "raman_active": false, "kinetic_energy": "O 81%, Se 19%", "motion": "stretches Se–O antisymmetrically"}, {"frequency_cm-1": 960, "symmetry": "Ag", "relative_intensity": null, "raman_active": true, "kinetic_energy": "O 78%, Se 22%", "motion": "stretches Se–O antisymmetrically"}]}, "ground_state": {"method": "r²SCAN", "program": "dft", "energy_above_hull_meV_per_atom": 0, "magnetic_order": "none"}, "notes_on_the_results": {"notes": ["The Born charges, as means over directions and each element's atoms, are 1.43 for Ag, 3.71 for Ga, 3.62 for Se and −1.55 for O. A line's dipole needn't follow from the mean Born charges, since their principal values run from −2.91 to −0.92 for O."]}, "run_times": {"this_property": ["r²SCAN DFPT Γ-point phonons, permittivity and Born charges with their ground state (12 atoms, 96 k-points, further k-points of its own for the field's response): 41 s on 16 vCPUs (AMD EPYC)."]}}